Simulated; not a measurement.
{"series": "Permittivity and gap: a (110) superlattice of perovskite SrTiO₃ and SrZrO₃, stress-free", "what_changes": "the number of planes of each", "about": "These values are gathered from the members' own records, and the series may have further members that aren't given here. A pair of members is compared in the methods that have both. The methods disagree on it if two put it in opposite orders, each by more than any stated margin, and it's otherwise too close to tell if one is within that margin. Signs are counted likewise. A percentage is null where the mean size is within the margin. Agreement between methods doesn't show that they're right.", "quantities": [{"quantity": "1000 over the mean static permittivity", "methods_and_checks": [{"for": ["SrTiO₃ alone"], "about": "DFT in VASP at 0 K, in small ordered cells, from structures that the learned potential PET-MAD proposed. Each functional has its own relaxations. A ferroelectric cell's permittivity is that of one frozen domain. So a dopant or strain that makes it more polar can lower it here, and yet raise it at room temperature, by bringing the Curie point nearer. No such permittivity has a check against measurements. Of the checks against measurements that bear on such cells, r²SCAN+rVV10 passed 2 and missed 2, as the members' records say. Undoped SrTiO₃ is slightly ferroelectric here in r²SCAN+rVV10 and PBEsol, but not in the LDA, so a change that undoes this can raise its permittivity. The real crystal isn't polar even when cold, because of its ions' quantum motion, which is left out here."}, {"for": ["3 and 1", "1 and 1", "2 and 2"], "about": "DFT in VASP at 0 K, in small ordered cells, from structures that the learned potential PET-MAD proposed. Each functional has its own relaxations. A ferroelectric cell's permittivity is that of one frozen domain. So a dopant or strain that makes it more polar can lower it here, and yet raise it at room temperature, by bringing the Curie point nearer. No such permittivity has a check against measurements. Of the checks against measurements that bear on such cells, r²SCAN+rVV10 passed 2 and missed 2, as the members' records say. None was of a superlattice. Undoped SrTiO₃ is slightly ferroelectric here in r²SCAN+rVV10 and PBEsol, but not in the LDA, so a change that undoes this can raise its permittivity. The real crystal isn't polar even when cold, because of its ions' quantum motion, which is left out here."}, {"for": ["1 and 3"], "about": "DFT in VASP at 0 K, in small ordered cells, from structures that the learned potential PET-MAD proposed. Each functional has its own relaxations. A ferroelectric cell's permittivity is that of one frozen domain. So a dopant or strain that makes it more polar can lower it here, and yet raise it at room temperature, by bringing the Curie point nearer. No such permittivity has a check against measurements. Of the checks against measurements that bear on such cells, r²SCAN+rVV10 passed 2 and missed none, as the members' records say. None was of a superlattice. Undoped SrTiO₃ is slightly ferroelectric here in r²SCAN+rVV10 and PBEsol, but not in the LDA, so a change that undoes this can raise its permittivity. The real crystal isn't polar even when cold, because of its ions' quantum motion, which is left out here."}], "members": [{"member": "SrTiO₃ alone", "note": "By formal charges, its ions' shifts give a polarisation in µC/cm² of 8.6 in r²SCAN+rVV10, 13.5 in PBEsol and 0 in the LDA. Its own record lists a doubt.", "r²SCAN+rVV10": 1.5, "PBEsol": 3.1, "LDA": 1.5}, {"member": "3 and 1", "note": "By formal charges, its ions' shifts give a polarisation in µC/cm² of 15.4 in r²SCAN+rVV10, 16.6 in PBEsol and 12.5 in the LDA. Its own record lists a doubt.", "r²SCAN+rVV10": 11.8, "PBEsol": 10.3, "LDA": 12.0}, {"member": "1 and 1", "note": "By formal charges, its ions' shifts give a polarisation in µC/cm² of 15.7 in r²SCAN+rVV10, 16.2 in PBEsol and 15 in the LDA. Its own record lists a doubt.", "r²SCAN+rVV10": 23.3, "PBEsol": 21.4, "LDA": 24.1}, {"member": "2 and 2", "note": "By formal charges, its ions' shifts give a polarisation in µC/cm² of 12.7 in r²SCAN+rVV10, 13.2 in PBEsol and 11.5 in the LDA. Its own record lists a doubt.", "r²SCAN+rVV10": 18.5, "PBEsol": 16.4, "LDA": 18.4}, {"member": "1 and 3", "note": "By formal charges, its ions' shifts give a polarisation in µC/cm² of 7.6 in r²SCAN+rVV10, 7.9 in PBEsol and 7.4 in the LDA. Its own record lists a doubt.", "r²SCAN+rVV10": 26.3, "PBEsol": 24.0, "LDA": 26.8}], "agreement": {"margin": 0.4, "all methods": {"on_each_member's_sign": {"agree": 5, "disagree": 0}, "on_each_pair's_order": {"agree": 10, "disagree": 0}}, "PBEsol against r²SCAN+rVV10": {"on_each_member's_sign": {"agree": 5, "disagree": 0}, "on_each_pair's_order": {"agree": 10, "disagree": 0}, "mean_difference": -1.24, "mean_absolute_difference_as_percent_of_the_mean_size": 11.5, "mean_absolute_difference_in_changes_between_members_as_percent_of_their_mean_size": 13.7}, "LDA against r²SCAN+rVV10": {"on_each_member's_sign": {"agree": 5, "disagree": 0}, "on_each_pair's_order": {"agree": 10, "disagree": 0}, "mean_difference": 0.28, "mean_absolute_difference_as_percent_of_the_mean_size": 2.0, "mean_absolute_difference_in_changes_between_members_as_percent_of_their_mean_size": 3.8}}}, {"quantity": "the gap, in eV", "methods_and_checks": [{"for": ["SrTiO₃ alone"], "about": "DFT in VASP at 0 K, in small ordered cells, from structures that the learned potential PET-MAD proposed. Each functional has its own relaxations, but for the hybrids and any G₀W₀, which are on the r²SCAN+rVV10 structures. Of the checks against measurements that bear on such cells, HSE06 passed 1 and missed none, as the members' records say."}, {"for": ["3 and 1", "1 and 1", "2 and 2", "1 and 3"], "about": "DFT in VASP at 0 K, in small ordered cells, from structures that the learned potential PET-MAD proposed. Each functional has its own relaxations, but for the hybrids and any G₀W₀, which are on the r²SCAN+rVV10 structures. Of the checks against measurements that bear on such cells, HSE06 passed 1 and missed none, as the members' records say. None was of a superlattice."}], "members": [{"member": "SrTiO₃ alone", "note": "Its own record lists a doubt.", "r²SCAN+rVV10": 2.38, "PBEsol": 2.12, "LDA": 1.98, "HSE06": 3.49, "dielectric-dependent hybrid": 3.42}, {"member": "3 and 1", "note": "Its own record lists a doubt.", "r²SCAN+rVV10": 2.71, "PBEsol": 2.31, "LDA": 2.33, "HSE06": 3.84, "dielectric-dependent hybrid": 3.93}, {"member": "1 and 1", "note": "Its own record lists a doubt.", "r²SCAN+rVV10": 3.24, "PBEsol": 2.8, "LDA": 2.85, "HSE06": 4.4, "dielectric-dependent hybrid": 4.65}, {"member": "2 and 2", "note": "Its own record lists a doubt.", "r²SCAN+rVV10": 3.08, "PBEsol": 2.68, "LDA": 2.71, "HSE06": 4.24, "dielectric-dependent hybrid": 4.47}, {"member": "1 and 3", "note": "Its own record lists a doubt.", "r²SCAN+rVV10": 3.6, "PBEsol": 3.15, "LDA": 3.17, "HSE06": 4.77, "dielectric-dependent hybrid": 5.1}], "agreement": {"margin": 0.02, "all methods": {"on_each_member's_sign": {"agree": 5, "disagree": 0}, "on_each_pair's_order": {"agree": 10, "disagree": 0}}, "PBEsol against r²SCAN+rVV10": {"on_each_member's_sign": {"agree": 5, "disagree": 0}, "on_each_pair's_order": {"agree": 10, "disagree": 0}, "mean_difference": -0.39, "mean_absolute_difference_as_percent_of_the_mean_size": 13.0, "mean_absolute_difference_in_changes_between_members_as_percent_of_their_mean_size": 14.1}, "LDA against r²SCAN+rVV10": {"on_each_member's_sign": {"agree": 5, "disagree": 0}, "on_each_pair's_order": {"agree": 10, "disagree": 0}, "mean_difference": -0.394, "mean_absolute_difference_as_percent_of_the_mean_size": 13.1, "mean_absolute_difference_in_changes_between_members_as_percent_of_their_mean_size": 4.7}, "HSE06 against r²SCAN+rVV10": {"on_each_member's_sign": {"agree": 5, "disagree": 0}, "on_each_pair's_order": {"agree": 10, "disagree": 0}, "mean_difference": 1.15, "mean_absolute_difference_as_percent_of_the_mean_size": 38.2, "mean_absolute_difference_in_changes_between_members_as_percent_of_their_mean_size": 5.1}, "dielectric-dependent hybrid against r²SCAN+rVV10": {"on_each_member's_sign": {"agree": 5, "disagree": 0}, "on_each_pair's_order": {"agree": 10, "disagree": 0}, "mean_difference": 1.31, "mean_absolute_difference_as_percent_of_the_mean_size": 43.7, "mean_absolute_difference_in_changes_between_members_as_percent_of_their_mean_size": 37.4}}}, {"quantity": "1000 over the static permittivity normal to the layers", "methods_and_checks": [{"for": ["3 and 1", "1 and 1", "2 and 2"], "about": "DFT in VASP at 0 K, in small ordered cells, from structures that the learned potential PET-MAD proposed. Each functional has its own relaxations. A ferroelectric cell's permittivity is that of one frozen domain. So a dopant or strain that makes it more polar can lower it here, and yet raise it at room temperature, by bringing the Curie point nearer. No such permittivity has a check against measurements. Of the checks against measurements that bear on such cells, r²SCAN+rVV10 passed 2 and missed 2, as the members' records say. None was of a superlattice. Undoped SrTiO₃ is slightly ferroelectric here in r²SCAN+rVV10 and PBEsol, but not in the LDA, so a change that undoes this can raise its permittivity. The real crystal isn't polar even when cold, because of its ions' quantum motion, which is left out here."}, {"for": ["1 and 3"], "about": "DFT in VASP at 0 K, in small ordered cells, from structures that the learned potential PET-MAD proposed. Each functional has its own relaxations. A ferroelectric cell's permittivity is that of one frozen domain. So a dopant or strain that makes it more polar can lower it here, and yet raise it at room temperature, by bringing the Curie point nearer. No such permittivity has a check against measurements. Of the checks against measurements that bear on such cells, r²SCAN+rVV10 passed 2 and missed none, as the members' records say. None was of a superlattice. Undoped SrTiO₃ is slightly ferroelectric here in r²SCAN+rVV10 and PBEsol, but not in the LDA, so a change that undoes this can raise its permittivity. The real crystal isn't polar even when cold, because of its ions' quantum motion, which is left out here."}], "members": [{"member": "3 and 1", "note": "By formal charges, its ions' shifts give a polarisation in µC/cm² of 15.4 in r²SCAN+rVV10, 16.6 in PBEsol and 12.5 in the LDA. Its own record lists a doubt.", "r²SCAN+rVV10": 11.5, "PBEsol": 10.2, "LDA": 12.1}, {"member": "1 and 1", "note": "By formal charges, its ions' shifts give a polarisation in µC/cm² of 15.7 in r²SCAN+rVV10, 16.2 in PBEsol and 15 in the LDA. Its own record lists a doubt.", "r²SCAN+rVV10": 17.2, "PBEsol": 15.5, "LDA": 18.1}, {"member": "2 and 2", "note": "By formal charges, its ions' shifts give a polarisation in µC/cm² of 12.7 in r²SCAN+rVV10, 13.2 in PBEsol and 11.5 in the LDA. Its own record lists a doubt.", "r²SCAN+rVV10": 14.0, "PBEsol": 12.1, "LDA": 13.8}, {"member": "1 and 3", "note": "By formal charges, its ions' shifts give a polarisation in µC/cm² of 7.6 in r²SCAN+rVV10, 7.9 in PBEsol and 7.4 in the LDA. Its own record lists a doubt.", "r²SCAN+rVV10": 22.5, "PBEsol": 20.5, "LDA": 23.2}], "agreement": {"margin": 0.4, "all methods": {"on_each_member's_sign": {"agree": 4, "disagree": 0}, "on_each_pair's_order": {"agree": 6, "disagree": 0}}, "PBEsol against r²SCAN+rVV10": {"on_each_member's_sign": {"agree": 4, "disagree": 0}, "on_each_pair's_order": {"agree": 6, "disagree": 0}, "mean_difference": -1.73, "mean_absolute_difference_as_percent_of_the_mean_size": 10.6, "mean_absolute_difference_in_changes_between_members_as_percent_of_their_mean_size": 6.4}, "LDA against r²SCAN+rVV10": {"on_each_member's_sign": {"agree": 4, "disagree": 0}, "on_each_pair's_order": {"agree": 6, "disagree": 0}, "mean_difference": 0.5, "mean_absolute_difference_as_percent_of_the_mean_size": 3.7, "mean_absolute_difference_in_changes_between_members_as_percent_of_their_mean_size": 9.4}}}, {"quantity": "the permittivity between fields of ±1 MV/cm normal to the layers", "methods_and_checks": [{"for": ["3 and 1", "1 and 1", "2 and 2"], "about": "DFT in VASP at 0 K, in small ordered cells, from structures that the learned potential PET-MAD proposed. Each functional has its own relaxations. Of the checks against measurements that bear on such cells, r²SCAN+rVV10 passed none and missed 1, as the members' records say. None was of a superlattice."}, {"for": ["1 and 3"], "about": "DFT in VASP at 0 K, in small ordered cells, from structures that the learned potential PET-MAD proposed. Each functional has its own relaxations. For such cells it has no check against measurements."}], "members": [{"member": "3 and 1", "note": "Its own record lists a doubt.", "r²SCAN+rVV10": 85.7, "PBEsol": 97.7, "LDA": 81.0}, {"member": "1 and 1", "note": "Its own record lists a doubt.", "r²SCAN+rVV10": 58.2, "PBEsol": 64.6, "LDA": 55.8}, {"member": "2 and 2", "note": "Its own record lists a doubt.", "r²SCAN+rVV10": 70.3, "PBEsol": 80.9, "LDA": 71.8}, {"member": "1 and 3", "note": "Its own record lists a doubt.", "r²SCAN+rVV10": 44.4, "PBEsol": 49.2, "LDA": 42.6}], "agreement": {"margin": 2.4, "all methods": {"on_each_member's_sign": {"agree": 4, "disagree": 0}, "on_each_pair's_order": {"agree": 6, "disagree": 0}}, "PBEsol against r²SCAN+rVV10": {"on_each_member's_sign": {"agree": 4, "disagree": 0}, "on_each_pair's_order": {"agree": 6, "disagree": 0}, "mean_difference": 8.45, "mean_absolute_difference_as_percent_of_the_mean_size": 13.1, "mean_absolute_difference_in_changes_between_members_as_percent_of_their_mean_size": 19.0}, "LDA against r²SCAN+rVV10": {"on_each_member's_sign": {"agree": 4, "disagree": 0}, "on_each_pair's_order": {"agree": 6, "disagree": 0}, "mean_difference": -1.85, "mean_absolute_difference_as_percent_of_the_mean_size": 4.0, "mean_absolute_difference_in_changes_between_members_as_percent_of_their_mean_size": 14.1}}}]}